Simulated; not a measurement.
{"series": "Reduction of Mo(V) with 3 × fluoride, at a net charge of q, to Mo(IV), with no proton", "what_changes": "the net charge q, by protons", "about": "These values are gathered from the members' own records, and the series may have further members that aren't given here. A pair of members is compared in the methods that have both. The methods disagree on it if two put it in opposite orders, each by more than any stated margin, and it's otherwise too close to tell if one is within that margin. Signs are counted likewise. A percentage is null where the mean size is within the margin. Agreement between methods doesn't show that they're right.", "quantities": [{"quantity": "standard potential against the hydrogen electrode, in V, with 12 outer waters", "methods_and_checks": ["Single points in def2-TZVPD and SMD water, with any CCSD(T) in a local approximation (DLPNO) and near its basis limit, on B3LYP-D4's structures and vibrations of the lowest forms that a learned potential proposed, at 25 °C. Any CCSD(T) has ωB97M-V's outer waters. All methods share their arrangements, which scatter by about 6 kJ/mol a solute, so small differences between members may be chance. Against 76 potentials that were measured, or follow from measured constants, ωB97M-V's values with 12 outer waters were 0.20 V off on average (34% of their mean size), with a mean error of +0.12. The other methods' average misses were: PBE0-D3(BJ) 0.19, r²SCAN-D4 0.31, CCSD(T) 0.08 (on 12). Between like-charged cases that differ only in the ion or the ligand, the 104 changes were off by 35% of their measured mean size, and 96% of the 83 of 0.2 V or more had the right sign. Within one oxidation state, the 46 changes were off by 14% of their measured mean size, and 100% of the 35 of 0.2 V or more had the right sign. The check of ωB97M-V, whose marks were 0.3 V, 50% and 85%, was passed."], "members": [{"member": "q = 0", "note": "[MoOF₃(H₂O)₂] + e⁻ ⇌ [MoF₃(OH)₂(H₂O)]⁻.", "ωB97M-V": -0.48, "PBE0-D3(BJ)": -0.55, "r²SCAN-D4": -0.78}, {"member": "q = −1", "note": "[MoOF₃(OH)(H₂O)]⁻ + e⁻ ⇌ [MoF₃(OH)₃]²⁻. Its record lists a doubt.", "ωB97M-V": -0.56, "PBE0-D3(BJ)": -0.55, "r²SCAN-D4": -0.79}], "agreement": {"margin": 0.05, "all methods": {"on_each_member's_sign": {"agree": 2, "disagree": 0}, "on_each_pair's_order": {"agree": 0, "disagree": 0, "too_close_to_tell": 1}}, "PBE0-D3(BJ) against ωB97M-V": {"on_each_member's_sign": {"agree": 2, "disagree": 0}, "on_each_pair's_order": {"agree": 0, "disagree": 0, "too_close_to_tell": 1}, "mean_difference": -0.03, "mean_absolute_difference_as_percent_of_the_mean_size": 7.7, "mean_absolute_difference_in_changes_between_members_as_percent_of_their_mean_size": 100.0}, "r²SCAN-D4 against ωB97M-V": {"on_each_member's_sign": {"agree": 2, "disagree": 0}, "on_each_pair's_order": {"agree": 0, "disagree": 0, "too_close_to_tell": 1}, "mean_difference": -0.265, "mean_absolute_difference_as_percent_of_the_mean_size": 51.0, "mean_absolute_difference_in_changes_between_members_as_percent_of_their_mean_size": 87.5}}}, {"quantity": "standard potential against the hydrogen electrode, in V, with no outer waters", "methods_and_checks": ["Single points in def2-TZVPD and SMD water, with any CCSD(T) in a local approximation (DLPNO) and near its basis limit, on B3LYP-D4's structures and vibrations of the lowest forms that a learned potential proposed, at 25 °C. Each species' form was chosen by ωB97M-V, allowing for outer waters, and so needn't be its lowest without them, or in another method. Against 76 potentials that were measured, or follow from measured constants, ωB97M-V's values with no outer waters were 0.47 V off on average (83% of their mean size), with a mean error of +0.43. The other methods' average misses were: PBE0-D3(BJ) 0.36, r²SCAN-D4 0.27, LC-ωPBE-D3(BJ) 0.44, CCSD(T) 0.29 (on 12). Between like-charged cases that differ only in the ion or the ligand, the 104 changes were off by 29% of their measured mean size, and 99% of the 83 of 0.2 V or more had the right sign. Within one oxidation state, the 46 changes were off by 18% of their measured mean size, and 100% of the 35 of 0.2 V or more had the right sign. The check of ωB97M-V, whose marks were 0.3 V, 50% and 85%, was missed."], "members": [{"member": "q = 0", "note": "[MoOF₃(H₂O)₂] + e⁻ ⇌ [MoF₃(OH)₂(H₂O)]⁻.", "ωB97M-V": -0.28, "PBE0-D3(BJ)": -0.5, "r²SCAN-D4": -0.7, "LC-ωPBE-D3(BJ)": -0.38}, {"member": "q = −1", "note": "[MoOF₃(OH)(H₂O)]⁻ + e⁻ ⇌ [MoF₃(OH)₃]²⁻. Its record lists a doubt.", "ωB97M-V": -0.9, "PBE0-D3(BJ)": -1.16, "r²SCAN-D4": -1.38, "LC-ωPBE-D3(BJ)": -0.99}], "agreement": {"margin": 0.05, "all methods": {"on_each_member's_sign": {"agree": 2, "disagree": 0}, "on_each_pair's_order": {"agree": 1, "disagree": 0}}, "PBE0-D3(BJ) against ωB97M-V": {"on_each_member's_sign": {"agree": 2, "disagree": 0}, "on_each_pair's_order": {"agree": 1, "disagree": 0}, "mean_difference": -0.24, "mean_absolute_difference_as_percent_of_the_mean_size": 40.7, "mean_absolute_difference_in_changes_between_members_as_percent_of_their_mean_size": 6.5}, "r²SCAN-D4 against ωB97M-V": {"on_each_member's_sign": {"agree": 2, "disagree": 0}, "on_each_pair's_order": {"agree": 1, "disagree": 0}, "mean_difference": -0.45, "mean_absolute_difference_as_percent_of_the_mean_size": 76.3, "mean_absolute_difference_in_changes_between_members_as_percent_of_their_mean_size": 9.7}, "LC-ωPBE-D3(BJ) against ωB97M-V": {"on_each_member's_sign": {"agree": 2, "disagree": 0}, "on_each_pair's_order": {"agree": 1, "disagree": 0}, "mean_difference": -0.095, "mean_absolute_difference_as_percent_of_the_mean_size": 16.1, "mean_absolute_difference_in_changes_between_members_as_percent_of_their_mean_size": 1.6}}}]}